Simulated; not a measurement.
{"formula": "CuNiFe4O8", "space_group": "C2/m", "property": "surface energy and band edges", "of": {"face": "(2 0 -1)", "terminations": ["Cu, with Fe at 0.63 Å beneath it as cut", "Fe, with 3 O at 0.61 Å beneath it as cut"]}, "method": {"name": "r²SCAN+U (U = 2.4 eV on Ni and 2.5 eV on Fe) on a slab, with HSE06 for the band edges that are marked so", "program": "dft"}, "notes": ["The cut breaks 9.9 Cu–O (1.97 to 2.31 Å) and 6.6 Fe–O (1.91 Å) bonds per nm², for the two new faces together.", "The slab's two sides differ, so its energy and stress are their means, and any pair of numbers is in the order of the terminations.", "With a U, the d or f electrons at a face may have several states, and no other was sought.", "The slab is bare and stoichiometric. A learned potential (PET-OMat) chose its cut and starting positions, from which r²SCAN+U relaxed it, with its middle held.", "The remaining notes are on the crystal's structure and ground state.", "r²SCAN binds monovalent Cu in oxides too weakly against divalent Cu and the metal, by about 0.1 eV for each Cu atom in our test against measurement. So it makes Cu₂O unstable against CuO and Cu, though the real one is stable.", "r²SCAN+U can choose the wrong magnetic order, or give one to a crystal that really has none."], "caution": "Some of these results are doubtful; see the notes after them.", "values": {"mean_surface_energy_J_per_m2": null, "ionisation_energy_eV": null, "electron_affinity_eV": null}, "structure": {"cell": {"a": 10.383, "b": 5.872, "c": 5.84, "beta": 124.52}, "sites": [["Cu", "2a", 0, 0, 0], ["Ni", "2c", 0, 0, 0.5], ["Fe", "4e", 0.25, 0.25, 0], ["Fe", "4i", 0.3843, 0, 0.6388], ["O", "4i", 0.2452, 0, 0.7548], ["O", "4i", 0.2695, 0, 0.2504], ["O", "8j", 0.0119, 0.2356, 0.7718]], "relaxed_in": "r²SCAN+U (U = 2.4 eV on Ni and 2.5 eV on Fe)", "starting_structure": "a calculated one from the Materials Project", "slab": {"atoms": 70, "thickness_A": 24.2, "surface_cell": {"a": 5.87, "b": 5.94, "gamma": 119.6}}}, "ground_state": {"method": "r²SCAN+U", "program": "dft", "energy_above_hull_meV_per_atom": 20, "magnetic_order": "ferrimagnetic"}, "notes_on_the_results": {"notes": ["The slab, or the cell that it's set against, may not have kept the crystal's state of spins and orbitals, since the slab has under a quarter of that cell's gap. So its figures are unreliable, and none is given as a value.", "The remaining notes are on the crystal's structure and ground state.", "The crystal has moments on Cu, which has no U, and in our tests on such compounds the gap in r²SCAN+U was typically a third of HSE06's."], "on_the_method": {"known_error": "None applies, since it gives no value."}}, "run_times": {"this_property": ["The learned potential PET-OMat, first guess at the structure, which DFT may not use (14 atoms): 11 s on 4 vCPUs (AMD EPYC).", "The learned potential PET-OMat, screening and relaxations of candidate slabs, 3 runs (at most 96 atoms): from 1.8 min (1 face) to 3.9 min (12 faces) on 16 vCPUs (Intel Xeon), summing to 8.8 min.", "r²SCAN+U single point, 28 runs (spin-polarised): from 13 s (14 atoms, 200 k-points) to 35 min (140 atoms, 60 k-points, cell with vacuum) on 16 vCPUs, summing to 2.9 h.", "r²SCAN+U single point, 4 runs (140 atoms, spin-polarised, cell with vacuum): from 21 min (49 k-points) to 58 min (60 k-points) on 32 vCPUs, summing to 2.5 h.", "r²SCAN+U relaxation in a fixed cell, 13 runs (spin-polarised, cell with vacuum): from 53 s (42 atoms, 16 k-points, 6 steps) to 20 min (140 atoms, 28 k-points, 6 steps) on 16 vCPUs, summing to 75 min.", "r²SCAN+U relaxation in a fixed cell (140 atoms, 28 k-points, spin-polarised, cell with vacuum, 7 steps): 38 min on 32 vCPUs (Intel Xeon).", "HSE06 single point, 4 runs (spin-polarised): from 26 s (14 atoms, 48 k-points) to 18 min (42 atoms, 16 k-points, cell with vacuum) on 16 vCPUs (Intel Xeon), summing to 35 min.", "HSE06 single point, 2 runs (84 atoms, 8 k-points, spin-polarised, cell with vacuum): 20 to 28 min each on 32 vCPUs (Intel Xeon).", "r²SCAN+U single point with band energies, 2 runs (14 atoms, bands at 1 k-point, spin-polarised): 11 s (48 k-points) and 37 s (5×5×5 k-mesh) on 4 vCPUs (Intel Xeon).", "r²SCAN+U single point with band energies (70 atoms, 25 k-points, bands at 28 k-points, spin-polarised, cell with vacuum): 8.0 min on 16 vCPUs (Intel Xeon).", "Together these used 204 vCPU-hours.", "These runs were for 6 cuts of its faces together."]}}